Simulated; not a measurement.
{"formula": "Nb6AlSb", "space_group": "Pm-3", "property": "plasma frequency and Fermi velocity", "method": {"name": "r²SCAN", "program": "The DFT code and BoltzTraP2 26.3.1", "known_error": "In our tests on 28 metals, its plasma frequencies missed the measured ones by 13% in the median and were mostly too high, most of all in the magnets Fe and FeSn, at 1.7 and 2.6 times the measured."}, "notes": ["BoltzTraP2 interpolated the bands from 589 irreducible k-points. The sums over the Fermi surface are at 300 K, without spin–orbit coupling. The plasma frequency is Drude's, unscreened. All electrons are taken to have one mean free path λ, which isn't calculated. Correlations that make electrons heavier are left out.", "These are the figures of the magnetic order that is given, and can change much with that order."], "caution": "The crystal's structure or ground state is in some doubt; see the notes after the results.", "structure": {"cell": {"a": 5.237}, "sites": [["Nb", "6f", 0.2432, 0, 0.5], ["Al", "1a", 0, 0, 0], ["Sb", "1b", 0.5, 0.5, 0.5]], "relaxed_in": "r²SCAN", "starting_structure": "a calculated one from the Materials Project"}, "values": {"plasma_frequency_eV": 3.18, "rms_fermi_velocity_1e5_m_per_s": 2.5, "resistivity_times_mean_free_path_1e-16_ohm_m2": 13.7, "spin_polarisation_of_current_percent": -30}, "ground_state": {"method": "r²SCAN", "program": "dft", "energy_above_hull_meV_per_atom": 27, "magnetic_order": "ferromagnetic", "kind_of_order_is_decided_in_this_method": false}, "notes_on_the_results": {"notes": ["The mean plasma frequency is 1.88 eV for the majority spin and 2.56 eV for the minority spin, which add in squares. In these sums the two spins have 0.44 and 0.67 states per eV and atom, with root-mean-square velocities of 2.34 and 2.59 × 10⁵ m/s. With one relaxation time, the current's spin polarisation is 30%, in favour of the minority spin.", "The remaining notes are on the crystal's structure and ground state.", "The magnetic order is undecided, since the lowest states are too close to rank with confidence. DFT often gives a metal weak moments that the real one lacks, so this one's may not be real."]}, "run_times": {"this_property": ["r²SCAN single point with band energies, 7 runs (8 atoms, 686 k-points, spin-polarised): from 7 s (bands at 90 k-points) to 26 s (bands at 589 k-points) on 16 vCPUs, summing to 2.0 min.", "BoltzTraP2, band interpolation and Boltzmann transport, 4 runs (8 atoms, 20 bands): from 4 s (38 irreducible k-points) to 10 s (589 irreducible k-points) on 4 vCPUs (AMD EPYC), summing to 24 s.", "Together these used 34 vCPU-minutes."]}}